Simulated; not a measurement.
{"formula": "HfZr2CoRh2Al3", "space_group": "Amm2", "property": "magnetic moments under pressure", "method": {"name": "r²SCAN, from cells of slightly less and more volume with the shape and atoms relaxed, at 0 K", "program": "dft", "known_error": "In our tests of r²SCAN on three strongly magnetic metals, the net moment's fall with pressure was within 12% of the measured one in two of them, but three times too small in YFe₂, and in 29 crystals whose d ln m/d ln V was 1 or more, another meta-GGA found no magnetic order in half, and typically differed by a factor of two in the rest."}, "notes": ["The values leave out spin–orbit coupling.", "The remaining notes are on the crystal's structure and ground state.", "r²SCAN puts the magnetic metals Cr, Fe and Co too low in energy beside many of their compounds, so one that has been made can seem unstable, most of all where that element is among its competing phases."], "caution": "The crystal's structure or ground state is in some doubt; see the notes after the results.", "structure": {"cell": {"a": 3.452, "b": 12.181, "c": 7.074}, "sites": [["Hf", "2a", 0, 0, 0], ["Zr", "4d", 0, 0.202, 0.3967], ["Co", "2a", 0, 0, 0.5995], ["Rh", "4e", 0.5, 0.1651, 0.0977], ["Al", "2b", 0.5, 0, 0.352], ["Al", "4e", 0.5, 0.1226, 0.7219]], "relaxed_in": "r²SCAN", "starting_structure": "a calculated one from the Open Quantum Materials Database"}, "values": {"log_moment_slope_with_log_volume": 5.43, "hydrostatic_bulk_modulus_GPa": 157}, "ground_state": {"method": "r²SCAN", "program": "dft", "energy_above_hull_meV_per_atom": 31, "magnetic_order": "antiferromagnetic"}, "notes_on_the_results": {"notes": ["With 2% less and more volume (steps of 0.02 in ln V), and the shape and atoms relaxed, in the same magnetic order, the pressure changes by +3.27 and −3.01 GPa, which is a bulk modulus of 157 GPa. Each 1% of volume changes a by 0.38%, b by 0.30% and c by 0.32%.", "The integral of the spin density's size, which is 0.12 μB per atom, changes by −10.87% when squeezed and by +10.86% when stretched, so d ln m/d ln V is 5.43.", "The remaining notes are on the crystal's structure and ground state.", "DFT often gives a metal weak moments that the real one lacks, so this one's may not be real."]}, "run_times": {"this_property": ["r²SCAN relaxation in a fixed cell, 8 runs (18 atoms, 300 k-points, spin-polarised): from 86 s (2 steps) to 2.1 min (4 steps) on 16 vCPUs (AMD EPYC), summing to 14 min."]}}